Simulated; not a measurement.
{"formula": "Mg3SiO4F2", "space_group": "Pnma", "property": "effective masses", "method": {"name": "r²SCAN without spin–orbit coupling or phonons, as the bare bands' conductivity masses, averaged over each edge's carriers at 300 K", "program": "The DFT code and BoltzTraP2 26.3.1"}, "notes": ["A carrier's mass is the harmonic mean over directions.", "The distance to the next band is the least at one k-point, among the states within 0.1 eV of the edge.", "The remaining notes are on the crystal's structure and ground state.", "The gap in r²SCAN is typically 20 to 30% too narrow, by our tests."], "caution": "Some of these results are doubtful; see the notes after them.", "structure": {"cell": {"a": 10.248, "b": 8.718, "c": 4.707}, "sites": [["Mg", "4c", 0.0933, 0.25, 0.0065], ["Mg", "8d", 0.1328, 0.5698, 0.5101], ["Si", "4c", 0.2802, 0.25, 0.5806], ["O", "4c", 0.279, 0.25, 0.2379], ["O", "4c", 0.4261, 0.25, 0.7227], ["O", "8d", 0.2086, 0.103, 0.7326], ["F", "8d", 0.0332, 0.0846, 0.2733]], "relaxed_in": "r²SCAN", "starting_structure": "a measured one from the Crystallography Open Database"}, "values": {"electron_mass_mₑ": 0.46, "electron_masses_by_direction_mₑ": {"along c": 0.45, "along b": 0.46, "along a": 0.47}, "electron_density_of_states_mass_mₑ": 0.46, "effective_density_of_conduction_states_at_300_K_per_cm3": 7.8e+18, "conduction_bottom_at": "Γ", "distance_to_the_next_conduction_band_eV": 1.44, "hole_mass_mₑ": 3.9, "hole_masses_by_direction_mₑ": {"along a": 2.4, "along b": 3.6, "along c": 14}, "hole_density_of_states_mass_mₑ": 4.1, "effective_density_of_valence_states_at_300_K_per_cm3": 2.1e+20, "valence_top_at": "Γ", "distance_to_the_next_valence_band_eV": 0.02}, "ground_state": {"method": "r²SCAN", "program": "dft", "energy_above_hull_meV_per_atom": 0, "magnetic_order": "none"}, "notes_on_the_results": {"on_the_method": {"known_error": "We have no test on bands as narrow as its holes', whose masses depend strongly on the functional, and whose real carriers often hop as small polarons, while in our tests the electrons' masses of 12 semiconductors were 8% off HSE06's."}}, "run_times": {"this_property": ["r²SCAN single point with band energies, 6 runs (40 atoms, 24 k-points): from 9 s (bands at 32 k-points) to 66 s (bands at 320 k-points) on 16 vCPUs (AMD EPYC), summing to 3.9 min.", "BoltzTraP2, band interpolation and Boltzmann transport (40 atoms, 13 bands, 459 irreducible k-points): 11 s on 4 vCPUs (AMD EPYC).", "Together these used 63 vCPU-minutes."]}}